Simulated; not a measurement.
{"formula": "Sr(HF2)2", "space_group": "Fddd", "property": "Bader charges", "method": {"name": "r²SCAN, with Bader's analysis of the density", "program": "our DFT code", "known_error": "In our tests on over 100 crystals, our DFT code's and VASP's mean charges of an element differed by 0.01 e in the median, and by about 0.3 e at most, in perchlorates, where our DFT code's match a calculation with all the electrons."}, "notes": ["A Bader charge is not an oxidation state: in a salt it's usually smaller, and in an alloy it also counts how the atoms share the space.", "Our own script averages the atoms' charges, and gives any maximum of the density on a bond between two like atoms of a non-metal or metalloid to those atoms.", "The remaining notes are on the crystal's structure and ground state.", "The gap of a halide in r²SCAN is typically 25 to 35% too narrow, by our tests."], "structure": {"origin_choice": 2, "cell": {"a": 5.701, "b": 10.721, "c": 11.278}, "sites": [["Sr", "8a", 0.125, 0.125, 0.125], ["H", "16g", 0.125, 0.125, 0.5022], ["F", "32h", 0.0299, 0.3083, 0.9964]], "relaxed_in": "r²SCAN", "starting_structure": "a calculated one, made by putting other elements into a structure from the Materials Project or the Crystallography Open Database and relaxing it with the learned potential PET-OMat"}, "values": {"mean_charges_e": {"Sr": 1.75, "H": 0.74, "F": -0.81}, "mean_basin_volumes_Å3": {"Sr": 16.3, "H": 0.9, "F": 17.0}}, "ground_state": {"method": "r²SCAN", "program": "our DFT code", "energy_above_hull_meV_per_atom": 0, "magnetic_order": "none"}, "run_times": {"this_property": ["Our DFT code, r²SCAN single point with Bader charges (14 atoms, 240 k-points): 14 s on 4 vCPUs (Intel Xeon)."]}}